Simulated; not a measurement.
{"formula": "Mg3Al2Si3O12", "space_group": "Ia-3d", "property": "point defect", "of": {"defect": "Mg on Al's site"}, "method": {"name": "HSE06 supercell at one k-point, with the atoms held where r²SCAN left them after a search in PBEsol, and corrected for its size", "program": "VASP 6.6.1, with our DFT code for the band gap and the permittivities, and pydefect 0.10.1 for the correction", "known_error": "This sort of defect wasn't checked systematically, but donors' levels deeper than 0.1 eV were 0.3 eV from measured ones on average, and anion vacancies' 0.5 eV; it binds localised holes less deeply than our study in r²SCAN, by up to 2 eV in the widest gaps."}, "notes": ["Charges from +1 to −1 were calculated, in a supercell of 80 atoms whose images lie 9.9 Å apart. There, at one mean-value k-point, away from Γ, VASP relaxed eight defect structures with PBEsol, and then, with r²SCAN, the best at each charge that the defect held. A relaxation stops, often at its first step in the second functional, once it is predicted to gain under 4 meV more in the first or 8 meV in the second, and that gain is counted. One that runs out of steps may have up to 50 meV left. The size correction (after Kumagai and Oba) uses a static permittivity of 13.1.", "Only the nearest neighbours are listed, so longer bonds may be left out.", "The remaining notes are on the crystal's structure and ground state.", "The gap in r²SCAN is typically 20 to 30% too narrow, by our tests."], "caution": "Some of these results are doubtful; see the notes after them.", "structure": {"cell": {"a": 11.449}, "sites": [["Mg", "24c", 0.125, 0, 0.25], ["Al", "16a", 0, 0, 0], ["Si", "24d", 0.375, 0, 0.25], ["O", "96h", 0.033, 0.5506, 0.3467]], "relaxed_in": "r²SCAN", "starting_structure": "a measured one from the Crystallography Open Database"}, "values": {"host_band_gap_eV": 7.05, "stable_charges": [0, -1], "further_charges_may_be_stable": true, "transition_levels": [{"charges": "0/-1", "above_valence_band_eV": 0.8, "below_conduction_band_eV": 6.26}]}, "ground_state": {"method": "r²SCAN", "program": "our DFT code", "energy_above_hull_meV_per_atom": 17, "magnetic_order": "none"}, "notes_on_the_results": {"notes": ["VASP then ran HSE06 on two of the defect's structures and on the perfect cell, with the atoms held. Those are the states that were stable in r²SCAN or might become so, and the hybrid hasn't tested any other charge. The valence-band top is the perfect cell's highest level, moved by r²SCAN's step from its k-point to the true top, and the gap of 7.1 eV is HSE06's by our DFT code.", "As the Fermi level rises through the gap, the defect's charge goes from 0 to −1. (0/−1) lies 0.80 eV above the valence-band top and 6.26 eV below the conduction-band bottom. No positive state was found to be stable in the gap (but no starting structure put a second hole into the first one's distortion).", "Counting from the valence-band top, the study from r²SCAN's energies, in the same gap, has (0/−1) at 1.59 eV. That study's energy at a charge of 0 isn't plain r²SCAN's, whose self-interaction tends to spread a carrier. The trapped hole's energy is taken from its orbital, as calculated in the same structure without that carrier.", "At a charge of −1, it has 6 O at 2.00 Å, where Al had 6 O at 1.89 Å. At a charge of 0, with one unpaired electron and 87% of the atoms' spin on two O, it has 6 O at 1.99 to 2.08 Å, where Al had 6 O at 1.89 Å.", "With self-interaction taken out, the study in r²SCAN traps a hole 1.59 eV from the valence-band top, at a charge of 0. Methods can differ by half an eV or more on such a carrier, even on one structure.", "HSE06 often makes so wide a gap too narrow, by a few tenths of an eV or, in the widest, by over 2 eV, so levels may lie further from one edge or both than is given, and one just inside the true gap may be missed."]}, "run_times": {"this_property": ["Our DFT code, r²SCAN single point (80 atoms, 3×3×3 k-mesh): 8 s on 16 vCPUs (AMD EPYC).", "Our DFT code, HSE06 single point (80 atoms, 2×2×2 k-mesh): 2.9 min on 16 vCPUs (AMD EPYC).", "Our DFT code, r²SCAN single point with band energies (80 atoms, 3×3×3 k-mesh, bands at 4 k-points): 12 s on 16 vCPUs (AMD EPYC).", "Our DFT code, r²SCAN DFPT Γ-point phonons, permittivity and Born charges with their ground state (80 atoms, 3×3×3 k-mesh, further k-points of its own for the field's response): 2.5 min on 16 vCPUs (AMD EPYC).", "pydefect, finite-size charge corrections, 12 runs: 2 to 3 s each on 4 vCPUs (AMD EPYC), summing to 28 s.", "Its runs, timed or not, include those on the perfect crystal, and the semilocal search for the defect's structures."]}}